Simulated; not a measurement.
{"formula": "K2Ce2Se5", "space_group": "Cmce", "property": "relaxed structure and formation energy", "method": {"name": "r²SCAN+rVV10", "program": "dft", "known_error": "On compounds with a large volume per atom in our tests, it missed measured formation enthalpies by 0.06 eV per atom and volumes by 1.7% on average."}, "notes": ["A learned potential took the relaxation's first steps, and DFT finished it. No distortion of lower symmetry was looked for, except any that an order of spins or orbitals brings, so the crystal may be unstable against one.", "The hull is built from a list of measured and predicted phases of these elements, in the same method. Most of those were relaxed by a learned potential and then loosely by DFT, which in a few left the potential's cell as it was.", "A label such as Se1 counts that element's sites, in the structure's order.", "The formation energy is relative to bcc K, fcc Ce and trigonal Se.", "Our list of phases has no other structure of this formula, so none was compared.", "r²SCAN leaves the 4f electron of trivalent Ce at the Fermi level, which can make an insulator a metal. A partly filled 4f shell has several states in r²SCAN, and a calculation can end in one that is up to 0.1 eV per atom above the lowest."], "caution": "Some of these results are doubtful; see the notes after them.", "values": {"formation_energy_eV_per_atom": -1.76, "energy_above_hull_meV_per_atom": 55, "cohesive_energy_eV_per_atom": 4.43, "band_gap_eV": 0.5, "gap_is_direct": true, "least_direct_gap_eV": 0.5, "density_g_per_cm3": 4.94, "volume_Å3_per_atom": 28.13, "magnetic_order": "none", "dimensions_of_bonding": 3, "is_polar": false, "nearest_neighbours_Å": {"Ce–Se": 2.84, "K–Se": 3.24}, "neighbours": {"K": "7 Se (1 at 3.24, 2 at 3.28 and 4 at 3.37 Å)", "Ce": "8 Se (2 at 2.84, 2 at 2.99 and 4 at 3.08 Å) and 1 Ce at 3.69 Å", "Se1": "4 Ce at 2.99 Å and 2 K at 3.24 Å", "Se2": "3 Ce (1 at 2.84 and 2 at 3.08 Å) and 3 K (1 at 3.28 and 2 at 3.37 Å)"}, "lowest_mixture_of_other_formulas": [{"formula": "KCeSe2", "space_group": "R-3m", "share_of_atoms": 0.444, "formation_energy_eV_per_atom": -2.028, "structure_is_by_analogy": true}, {"formula": "KCe2Se6", "space_group": "Immm", "share_of_atoms": 0.333, "formation_energy_eV_per_atom": -1.58, "structure_is_by_analogy": true}, {"formula": "K2CeSe3", "space_group": "C2/m", "share_of_atoms": 0.222, "formation_energy_eV_per_atom": -1.741, "structure_is_from": "Alexandria"}], "energy_above_that_mixture_meV_per_atom": 55}, "structure": {"cell": {"a": 15.843, "b": 7.99, "c": 7.999}, "sites": [["K", "8d", 0.2047, 0, 0], ["Ce", "8f", 0, 0.1633, 0.3369], ["Se", "4a", 0, 0, 0], ["Se", "16g", 0.1159, 0.1454, 0.6451]], "relaxed_in": "r²SCAN+rVV10", "before_relaxation": {"source": "a calculated one from the Alexandria database", "space_group": "Cmce", "cell": {"a": 16.172, "b": 8.046, "c": 8.057}, "sites": [["K", "8d", 0.2044, 0, 0], ["Ce", "8f", 0, 0.1633, 0.3367], ["Se", "4a", 0, 0, 0], ["Se", "16g", 0.114, 0.1444, 0.6442]]}}, "notes_on_the_results": {"notes": ["With a gap as narrow as this crystal's, r²SCAN+rVV10 can put the wrong valley lowest, as it does in Ge.", "Through its 8 Se, Ce shares faces with 5 Ce, and corners with 2 Ce. That count leaves out K.", "The relaxed crystal is itself among the listed phases, one from Alexandria.", "No moments survive from a start with parallel spins.", "The band gap is direct, at the zone-boundary point k = (1, 0, 0). Here k is in the reciprocal axes of the conventional cell.", "At its size, the gap in r²SCAN+rVV10 is typically 20 to 40% too narrow, by our tests, and can be under half the real one.", "Its Ce comes out tetravalent, with no moment, which is doubtful in a compound without N, O, F or Cl: in our tests Ce was trivalent in all 30 such compounds that had a gap and a measured structure, though most of their formulas ask for that. So the real crystal, if it exists, may have moments on Ce, and then a narrower gap or none, whatever the method's usual error."]}, "run_times": {"relaxation_and_ground_state": ["The learned potential PET-MAD, first guess at the structure, which DFT may not use (18 atoms): 13 s on 4 vCPUs (AMD EPYC).", "r²SCAN+rVV10 single point, 3 runs (18 atoms): from 64 s (90 k-points) to 3.4 min (192 k-points) on 4 vCPUs, summing to 6.4 min.", "r²SCAN+rVV10 relaxation (18 atoms, 36 k-points, 5 steps): 2.4 min on 4 vCPUs (AMD EPYC).", "r²SCAN+rVV10 single point with band energies, 2 runs (18 atoms, 48 k-points): 2.1 min (bands at 8 k-points) and 3.8 min (bands at 77 k-points) on 4 vCPUs (Intel Xeon Platinum 8259CL).", "Together these used 59 vCPU-minutes."]}}